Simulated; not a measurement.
{"formula": "CaRhAuGa2", "space_group": "P4/nmm", "property": "electric field gradients and quadrupole couplings", "method": {"name": "r²SCAN", "program": "dft", "known_error": "These runs use's own PAW data, which differ from the ground state's."}, "notes": ["The gradients are for atoms at rest. Vzz is the tensor's principal value of largest size. A coupling is the size of eQVzz/h, for the isotope's tabulated quadrupole moment Q (Stone, IAEA, INDC(NDS)-0833, 2021). A site's number counts its element's sites in the structure's order.", "Spin–orbit coupling is left out, which can move the gradients at and beside Au. In our tests it moved some heavy elements' by next to nothing, and Bi's in Bi₂Se₃ by over half."], "caution": "Some of these results are doubtful; see the notes after them.", "values": {"sites": {"Ca": {"Vzz_1e21_V_per_m2": 0.22, "asymmetry": 0.0, "isotope": "43Ca", "quadrupole_coupling_size_MHz": 0.214, "highest_NQR_line_MHz": 0.046}, "Rh": {"Vzz_1e21_V_per_m2": -1.84, "asymmetry": 0.0}, "Au": {"Vzz_1e21_V_per_m2": 14.0, "asymmetry": 0.0, "Vzz_axis": "along c", "isotope": "197Au", "quadrupole_coupling_size_MHz": 185, "highest_NQR_line_MHz": 92.6}, "Ga1": {"Vzz_1e21_V_per_m2": 4.12, "asymmetry": 0.0, "isotope": "69Ga", "quadrupole_coupling_size_MHz": 17.0, "highest_NQR_line_MHz": 8.52}, "Ga2": {"Vzz_1e21_V_per_m2": -4.16, "asymmetry": 0.0, "isotope": "69Ga", "quadrupole_coupling_size_MHz": 17.2, "highest_NQR_line_MHz": 8.61}}}, "structure": {"origin_choice": 2, "cell": {"a": 4.453, "c": 9.72}, "sites": [["Ca", "2c", 0.25, 0.25, 0.251], ["Rh", "2c", 0.25, 0.25, 0.6117], ["Au", "2a", 0.75, 0.25, 0], ["Ga", "2b", 0.75, 0.25, 0.5], ["Ga", "2c", 0.25, 0.25, 0.8587]], "relaxed_in": "r²SCAN", "starting_structure": "a calculated one from the Open Quantum Materials Database"}, "ground_state": {"method": "r²SCAN", "program": "dft", "energy_above_hull_meV_per_atom": 95, "magnetic_order": "none"}, "notes_on_the_results": {"notes": ["By Löwdin's projections in the DFT code, Au's d orbitals hold 9.62 electrons, and dxy + dx²−y² − (dxz + dyz)/2 − dz² is 0.00, with z along the axis of Vzz. These counts move charge from anions to cations, so they compare only between sites with like neighbours, and to about 0.03 electron. A positive imbalance makes Vzz more positive, but uneven p orbitals, which aren't counted, often outweigh it.", "The gradient at Au is less sure than the known error says. Those of linear gold(I) were 11 to 38% too small, and those of square-planar gold(III) up to 1.9 mm/s off, most of all where the measured one is near zero.", "At Ca, Rh, Ga1 and Ga2, a coarser mesh of k-points may change the gradient by up to a quarter, or by 0.04 × 10²¹ V/m² where it is small."]}, "run_times": {"this_property": ["r²SCAN single point with electric field gradients (10 atoms, 1,944 k-points): 45 s on 4 vCPUs (Intel Xeon).", "r²SCAN single point with electric field gradients on a coarser k-mesh as a check (10 atoms, 968 k-points): 35 s on 4 vCPUs (Intel Xeon).", "r²SCAN single point (10 atoms, 486 k-points): 46 s on 4 vCPUs (Intel Xeon).", "Together these used 8.4 vCPU-minutes."]}}